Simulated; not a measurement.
{"formula": "Ca2Bi2O7", "space_group": "Imma", "property": "relaxed structure and formation energy", "method": {"name": "r²SCAN", "program": "dft", "known_error": "On oxides and halides in our tests, it missed measured formation enthalpies by 0.07 eV per atom and volumes by 1% on average. Its competing phases and elements may have used one too. Put on one zero, their energies agreed within 0.13 meV per atom in nine of ten, but about one magnetic run in fifty ended in another state."}, "notes": ["A learned potential took the relaxation's first steps, and DFT finished it. No distortion of lower symmetry was looked for, except any that an order of spins or orbitals brings, so the crystal may be unstable against one.", "The values with spin–orbit coupling rest on a further run, with no atom moved. All the others leave it out. In our tests on four compounds of Pb, formation energies lay 0.12 eV per atom below measured enthalpies on average without the coupling, and 0.03 below with it.", "The hull is built from a list of measured and predicted phases of these elements, in the same method. Most of those were relaxed by a learned potential and then loosely by DFT, which in a few left the potential's cell as it was.", "Without spin–orbit coupling, which lowers free atoms of Tl, Pb, Bi and Po, the cohesive energy is too high.", "A label such as Ca1 counts that element's sites, in the structure's order.", "The formation energy is relative to fcc Ca, rhombohedral Bi and O₂ molecules."], "values": {"formation_energy_eV_per_atom": -1.86, "energy_above_hull_meV_per_atom": 0, "cohesive_energy_eV_per_atom": 4.46, "band_gap_eV": 1.0, "gap_is_direct": false, "least_direct_gap_eV": 1.12, "density_g_per_cm3": 6.52, "volume_Å3_per_atom": 14.13, "magnetic_order": "none", "formation_energy_with_spin_orbit_eV_per_atom": -1.775, "band_gap_with_spin_orbit_eV": 1.04, "least_direct_gap_with_spin_orbit_eV": 1.14, "dimensions_of_bonding": 3, "is_polar": false, "nearest_neighbours_Å": {"Bi–O": 2.07, "Ca–O": 2.27}, "neighbours": {"Ca1": "8 O (2 at 2.27, 4 at 2.53 and 2 at 2.88 Å) [CaO₈ hexagonal bipyramid]", "Ca2": "8 O (4 at 2.51 and 4 at 2.71 Å) [distorted CaO₈ cube]", "Bi1": "6 O (2 at 2.08 and 4 at 2.13 Å) [BiO₆ octahedron, angles 77 to 103°]", "Bi2": "6 O at 2.07 Å [BiO₆ octahedron, angles 80 to 100°]", "O1": "2 Bi at 2.07 Å (135° apart) and 2 Ca at 2.88 Å", "O2": "1 Bi at 2.08 Å and 3 Ca (1 at 2.27 and 2 at 2.51 Å)", "O3": "2 Bi at 2.07 and 2.13 Å (129° apart) and 2 Ca at 2.53 and 2.71 Å"}, "shortest_distances_of_other_pairs_Å": {"Ca–Ca": 3.79, "Ca–Bi": 3.79, "Bi–Bi": 3.79}, "lowest_mixture_of_other_formulas": [{"formula": "Ca4Bi2O9", "space_group": "P2_1/c", "share_of_atoms": 0.682, "formation_energy_eV_per_atom": -2.258, "structure_is_by_analogy": true}, {"formula": "BiO2", "space_group": "C2/c", "share_of_atoms": 0.273, "formation_energy_eV_per_atom": -1.1, "structure_is_from": "the Materials Project"}, {"formula": "O2", "space_group": "C2/m", "share_of_atoms": 0.045, "formation_energy_eV_per_atom": -0.028, "structure_is_from": "the Materials Project"}], "energy_above_that_mixture_meV_per_atom": -19}, "structure": {"cell": {"a": 7.655, "b": 10.629, "c": 7.642}, "sites": [["Ca", "4a", 0, 0, 0], ["Ca", "4c", 0.25, 0.25, 0.25], ["Bi", "4b", 0, 0, 0.5], ["Bi", "4d", 0.25, 0.25, 0.75], ["O", "4e", 0, 0.25, 0.8531], ["O", "8h", 0, 0.0971, 0.2641], ["O", "16j", 0.2177, 0.1182, 0.5525]], "relaxed_in": "r²SCAN", "before_relaxation": {"source": "a guess, made by putting other elements into another crystal's structure, and relaxing or resizing it with learned potentials", "space_group": "Imma", "cell": {"a": 7.641, "b": 10.63, "c": 7.659}, "sites": [["Ca", "4a", 0, 0, 0], ["Ca", "4c", 0.25, 0.25, 0.25], ["Bi", "4b", 0, 0, 0.5], ["Bi", "4d", 0.25, 0.25, 0.75], ["O", "4e", 0, 0.25, 0.8538], ["O", "8h", 0, 0.0969, 0.2638], ["O", "16j", 0.2172, 0.1187, 0.5522]]}}, "notes_on_the_results": {"notes": ["Through its 8 O, Ca1 shares edges with 4 Ca and 6 Bi, and corners with 2 Ca and 2 Bi. Through its 8 O, Ca2 shares edges with 6 Ca and 6 Bi. Through its 6 O, Bi1 shares edges with 6 Ca, and corners with 2 Ca and 4 Bi (Bi–O–Bi 129°). Through its 6 O, Bi2 shares edges with 6 Ca, and corners with 6 Bi (Bi–O–Bi 129 to 135°).", "Learned potentials relaxed some other structures of this formula and put them higher, and DFT didn't calculate them. The nearest is in space group C2/m, and is estimated to lie about 140 meV per atom higher.", "The relaxed crystal is itself among the listed phases, one built by analogy with a form of Ca₂Sb₂O₇.", "No moments survive from a start with parallel spins.", "The band gap is indirect, from the zone-boundary point k = (0.5, 0, 0.5) to Γ. The least direct gap lies at Γ. Here k is in the reciprocal axes of the conventional cell.", "At its size, the gap in r²SCAN is typically 20 to 40% too narrow, by our tests, and can be under half the real one."]}, "run_times": {"relaxation_and_ground_state": ["The learned potential PET-MAD, first guess at the structure, which DFT may not use (22 atoms): 12 s on 4 vCPUs (AMD EPYC).", "r²SCAN single point, 3 runs (22 atoms): from 9 s (3×3×3 k-mesh) to 16 s (5×5×5 k-mesh) on 4 vCPUs (AMD EPYC), summing to 39 s.", "r²SCAN relaxation (22 atoms, 3×3×3 k-mesh, 4 steps): 13 s on 4 vCPUs (AMD EPYC).", "r²SCAN single point with band energies (22 atoms, 3×3×3 k-mesh, bands at 55 k-points): 10 s on 16 vCPUs (AMD EPYC).", "r²SCAN single point with band energies (22 atoms, 3×3×3 k-mesh, bands at 9 k-points): 10 s on 4 vCPUs (AMD EPYC).", "r²SCAN+SOC single point with band energies (22 atoms, 3×3×3 k-mesh, bands at 10 k-points): 12 s on 16 vCPUs (AMD EPYC).", "Together these used 11 vCPU-minutes."]}}